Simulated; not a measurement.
{"step": "HI* → H* + I*", "covered_by": "Cl*, 7 in the cell, or 6.9 a nm²", "face": "Ru(0001)", "about": "Part of a network of reactions for the thermal atomic layer deposition of Ru on itself. The slab was cut from the crystal at rev-vdW-DF2's lattice (a = 2.711, c = 4.276 Å), and is 6.4 Å thick, with its lowest 50% of atoms held. In rev-vdW-DF2's tests of this slab with Cl, CO and an adatom, a finer k-mesh than the energies' moved an energy of adsorption by up to 0.01 eV (0.5%), a wider cell (where the site was the same) by 0.01 eV (0.6%), and more held layers by 0.07 eV (3.3%), where the percentages are of those energies' mean size.", "method": "Plane-wave PAW DFT in our DFT code. rev-vdW-DF2 made the structures and vibrations, from starts that learned potentials proposed, and r²SCAN+rVV10, optB88-vdW and RPBE are single points on those structures. optB88-vdW is close kin to rev-vdW-DF2, so their agreement shows little. RPBE has no dispersion, so it binds large fragments too weakly, to the slab and to each other. A star marks what is adsorbed. Energies are electronic, with no zero-point energy unless they say so. PET-MAD ran with D3 dispersion. The slab is Ru64, with its lowest 32 atoms held, in a cell of 1.02 nm² by 22.5 Å, with a dipole correction. Its k-mesh is 2×2 shifted for structures and 3×3 shifted for energies, which are extrapolated from a Gaussian smearing of 0.2 eV. Each energy had a search for lower electronic states. rev-vdW-DF2's also tested for a magnet, and the other methods have spin only where it found one. In a bond or a structure the slab's atoms are marked (s) and the layer's (l), and z is from the slab's highest atom under the layer alone. Atoms count as bonded within 1.22 times the sum of their covalent radii plus 0.1 Å, and hollows of different stacking aren't told apart. Wavenumbers are with the slab held still, so by the reduced mass the stretch of a bond to one of its atoms is too low, by up to about half where that atom is much the lighter. The layer is held still too, so the stretch of a heavy atom's bond to one of its light atoms can be several times too low. The layer's copies are spectators, and whatever the equation names is added to them. Every structure has that same count, which stay whole on the slab but are arranged anew, and its energy is taken against the layer alone, as its own search arranged it, which needn't be the lowest way. What is added can squeeze the spectators into the rest of a small cell, which can cost more than on a wide face at this coverage. Only a metal atom that is added, bare or in a complex, may bond to spectators, and not if one of its ligands is their like. Any other bond to one counts as another species, and so as another step. Whether such a layer would form, or last at a process's temperature, isn't tested here. Each reactant and product is at its lowest found, in a cell of its own with the whole layer.", "the_layer_alone_in_rev-vdW-DF2": {"copies_by_their_bonds": {"Cl to 2 Ru": 6, "Cl to 3 Ru": 1}}, "search": "The learned potential PET-MAD began 18 scans and 40 guesses with the bonds half made, tried tops in 112 further arrangements of the spectators, and refined the lowest. DFT tried 1 of its lowest paths, and a lower one may exist. Moves between sites, of the spectators too, are taken to be faster than the step.", "known_errors": ["Against 15 barriers of small molecules on Ru, Rh, Ir and NiAl, derived from measurements (three are those of functionals that match molecular beams, one of them RPBE), the mean absolute error was 0.41 eV (46% of the mean size) in rev-vdW-DF2, 0.50 (55%) in r²SCAN+rVV10, 0.35 (39%) in optB88-vdW and 0.16 (18%) in RPBE. On average rev-vdW-DF2 put the 7 from the gas 0.56 eV (77%) too low, the 5 splittings on the surface 0.29 eV (31%) too low and the 3 recombinations 0.28 eV (22%) too high. In rev-vdW-DF2, 29 differences between them of over 0.2 eV (0.87 on average) were 58% off, and 86% had the right sign. So rev-vdW-DF2 missed our pass mark (0.2 eV and 25%, with differences under 50% off and 85% right in sign). RPBE met it. Trends between faces are barely tested. No measured case had a halogen, a precursor or a large ligand, or was on Mo or a silicide.", "That check is of clean faces. Among spectators only two values were checked, water's binding among O on Ru and CO's barrier to burning among O on Rh (with 0.44 of a layer, against the measured 0.5), and the mean absolute error was 0.18 eV (20% of the mean size) in rev-vdW-DF2, 0.33 (37%) in r²SCAN+rVV10, 0.18 (21%) in optB88-vdW and 0.27 (30%) in RPBE. These are too few for a pass.", "A lower arrangement may exist. A fragment that is no step's reactant has seldom had such a start.", "Of 161 random states and tops on covered faces, a search twice as long from another seed found one lower by over 0.1 eV for 29 (18%), by 1.12 eV at most, and only a higher one for 25. It found one for 1 of the 2 that had none.", "In 14 random cases with no spin in the narrower cells, VASP's r²SCAN+rVV10 gave the saddles' heights over their two ends within 0.008 eV of this program's on average (1.0% of their mean size), and 0.04 eV at worst."], "outcome": "The top is a saddle that was converged on DFT's forces, with a negative curvature along its mode. DFT relaxations from its two sides gave the structures before and after it. Those could stop at 0.05 eV/Å, so either may be a shelf and no true minimum.", "top_above_the_reactants_eV": {"covered": {"rev-vdW-DF2": 0.18, "r²SCAN+rVV10": 0.2, "optB88-vdW": 0.22, "RPBE": 0.25, "range": "0.07 eV, 33% of their mean size (0.04 eV without RPBE)"}}, "top_above_the_free_molecule_eV": {"covered": {"rev-vdW-DF2": -0.11, "r²SCAN+rVV10": -0.21, "optB88-vdW": -0.09, "RPBE": 0.86, "range": "1.07 eV, 337% of their mean size (0.12 eV without RPBE)", "signs": "differ, but only by RPBE's"}}, "top_above_the_products_eV": {"covered": {"rev-vdW-DF2": 1.42, "r²SCAN+rVV10": 1.56, "optB88-vdW": 1.36, "RPBE": 1.32, "range": "0.24 eV, 17% of their mean size (0.20 eV without RPBE)"}}, "reaction_energy_eV": {"covered": {"rev-vdW-DF2": -1.24, "r²SCAN+rVV10": -1.36, "optB88-vdW": -1.14, "RPBE": -1.07, "range": "0.29 eV, 24% of their mean size (0.22 eV without RPBE)", "signs": "agree"}, "clean": {"rev-vdW-DF2": -2.42, "r²SCAN+rVV10": -2.64, "optB88-vdW": -2.32, "RPBE": -2.24}}, "rates": {"about": "By transition-state theory, at kT/h over the highest in free energy of the top and the two sides, with no tunnelling, diffusion or count of equivalent paths. Where two fragments meet, a constant is per site, and is to be multiplied by both coverages. The adsorbate's atoms vibrate harmonically on a rigid slab, with imaginary modes and those under 50 cm⁻¹ raised to that, which understates the entropy of what is loosely bound. They leave out the layer's own vibrations and the entropy of its arrangements.", "°C": [200, 300, 400], "forward": {"rev-vdW-DF2_zero_point_change_to_the_top_eV": -0.07, "rev-vdW-DF2_prefactor_over_the_top_at_300_°C_per_s": "1.1e+13", "log10_rate_constant_per_s": {"rev-vdW-DF2": [11.8, 12.0, 12.2], "r²SCAN+rVV10": [11.6, 11.9, 12.1], "optB88-vdW": [11.4, 11.7, 12.0], "RPBE": [11.0, 11.4, 11.7], "range": [0.8, 0.6, 0.5], "range_without_RPBE": [0.4, 0.3, 0.2]}}, "backward": {"rev-vdW-DF2_zero_point_change_to_the_top_eV": -0.08, "rev-vdW-DF2_prefactor_over_the_top_at_300_°C_per_s": "3.7e+13", "log10_rate_constant_per_s": {"rev-vdW-DF2": [-0.9, 1.7, 3.6], "r²SCAN+rVV10": [-2.3, 0.5, 2.6], "optB88-vdW": [-0.2, 2.3, 4.0], "RPBE": [0.3, 2.7, 4.4], "range": [2.6, 2.2, 1.8], "range_without_RPBE": [2.1, 1.8, 1.4]}}, "from_the_gas": {"about": "Of an ideal gas that is trapped at every collision, and then either leaves or takes this step, on 15 sites a nm². It assumes a free way to where the path begins, which may be a ready hole in the layer, so the real chance may be orders of magnitude lower.", "collisions_per_site_and_s_at_10_Pa": [7100.0, 6500.0, 6000.0], "log10_chance_per_collision_if_the_way_in_is_free": {"rev-vdW-DF2": [-1.0, -1.1, -1.2], "r²SCAN+rVV10": [-0.3, -0.5, -0.6], "optB88-vdW": [-1.2, -1.3, -1.3], "RPBE": [-11.3, -9.6, -8.4], "range": [11.0, 9.1, 7.8], "range_without_RPBE": [0.9, 0.8, 0.7]}}}, "in_rev-vdW-DF2": {"apart": {"HI*": "I to 1 Ru", "H*": "H to 3 Ru", "I*": "I to 3 Ru"}, "along_the_path": {"before": {"eV_against_the_top_on_the_structures_mesh": -0.17, "parting_I1–H2_Å": 1.65, "bonded": "I to 1 Ru"}, "top": {"eV_against_the_top_on_the_structures_mesh": 0.0, "parting_I1–H2_Å": 1.72, "bonded": "I to 1 Ru"}, "after": {"eV_against_the_top_on_the_structures_mesh": -1.23, "parting_I1–H2_Å": 3.06, "bonded": "I to 3 Ru; H to 3 Ru"}}, "at_the_top": {"bonds_to_the_slab_Å": {"I1–Ru(s)": [2.77]}, "own_bonds_Å": {"I1–H2": 1.72}, "bader_charge_e": 0.14, "bader_charges_e": {"I1": 0.14, "H2": 0.0}, "work_function_eV": {"the_layer_alone": 5.51, "with_it": 5.14}, "wavenumbers_cm-1": "538i 56 66 89 239 1511", "to_the_nearest_spectators_Å": ["H2–Cl(l) 2.42", "I1–Cl(l) 3.42", "I1–Cl(l) 3.50"], "structure_Å": "I1 0.00 0.00 2.73; H2 0.21 -1.56 2.06; Ru(s) -0.42 0.11 -0.01; Cl(l) 1.46 -3.63 2.06; Cl(l) 0.21 3.35 2.09; Cl(l) -2.98 -1.67 2.00"}}, "notes": ["The clean face's top is no saddle.", "In RPBE the reactant lies above the free molecule at this structure, so barriers and rates from that state mean little there."], "doubts": ["The barrier to getting through the layer from the gas has no estimate here, and may be what limits this step.", "Some of these results are doubtful; see the notes after them."], "notes_on_the_results": {"doubts": ["In rev-vdW-DF2 2 of 3 starts of HI* on the clean face didn't stay as they were. The lowest of those became H* + I*, 2.30 eV below the given state, which may be short-lived."]}, "run_times": ["a search for a fragment's layers with the learned potential PET-MAD (77 atoms): 969 s on 16 vCPUs (AMD EPYC).", "anneals by molecular dynamics, and relaxations with a learned potential, and not DFT (71 atoms): 131 s on one shared H100.", "relaxations with a learned potential, and not DFT (71 atoms): 1 s on one shared H100.", "rev-vdW-DF2 relaxation of a slab in our DFT code, 4 runs (71 atoms): 69 to 85 s each on 16 vCPUs (AMD EPYC).", "rev-vdW-DF2 single point on a slab in our DFT code, with a search for lower electronic states, 3 runs (71 to 73 atoms): 17 to 266 s each on 16 vCPUs (AMD EPYC).", "a search for a fragment's poses with the learned potential PET-MAD (66 atoms): 152 s on 16 vCPUs (AMD EPYC).", "a search for a step's saddles with the learned potential PET-MAD, 2 runs (66 to 73 atoms): 590 to 2,503 s each on 16 vCPUs (AMD EPYC, Intel Xeon).", "a search for a fragment's poses among spectators with the learned potential PET-MAD (73 atoms): 281 s on 16 vCPUs (AMD EPYC).", "rev-vdW-DF2 search for a saddle and its ends in our DFT code, with the learned potential PET-MAD choosing the steps (73 atoms): 1,218 s on 16 vCPUs (Intel Xeon).", "r²SCAN+rVV10 single point on a slab in our DFT code, with a search for lower electronic states, 2 runs (71 to 73 atoms): 100 to 113 s each on 16 vCPUs (AMD EPYC).", "optB88-vdW single point on a slab in our DFT code, with a search for lower electronic states, 2 runs (71 to 73 atoms): 39 to 89 s each on 16 vCPUs (AMD EPYC, Intel Xeon).", "RPBE single point on a slab in our DFT code, with a search for lower electronic states, 2 runs (71 to 73 atoms): 28 to 79 s each on 16 vCPUs (AMD EPYC, Intel Xeon).", "rev-vdW-DF2 force constants of an adsorbate by finite differences in our DFT code (73 atoms): 244 s on 16 vCPUs (Intel Xeon)."]}